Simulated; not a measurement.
{"formula": "InSe", "space_group": "R3m", "property": "the cohesive energy, and the share of it that comes from correlation", "method": {"name": "AFQMC on cohesion, starting from the crystal as relaxed in r²SCAN+rVV10", "program": "Our DFT code; VASP 6.6.1", "as_run": ["Our DFT code calculated the energy by auxiliary-field quantum Monte Carlo (AFQMC) for the structure that r²SCAN+rVV10 relaxed, in a supercell of 12 atoms at one k-point, with a basis made from PBEsol's orbitals. VASP carried it to the infinite crystal by the random-phase approximation (RPA) on Hartree–Fock orbitals."], "by_quantity": ["cohesive energy: AFQMC"], "in_general": "Auxiliary-field quantum Monte Carlo (AFQMC), without a constraint, in a supercell of up to 168 electrons, carried to the infinite crystal by Hartree–Fock and the random-phase approximation (RPA). It leaves out vibrations and spin–orbit coupling. Our DFT code does the random walk, with harder atomic datasets than a ground state's, at their own cutoff. VASP gives Hartree–Fock and the RPA. Our own scripts choose the supercells, extrapolate in the basis and the k-mesh, and add the parts.", "caveats": ["The error is judged from tests against measurements, the walk's noise and the supercell's shape."]}, "notes": ["Our DFT code calculated the energy by auxiliary-field quantum Monte Carlo (AFQMC) for the structure that r²SCAN+rVV10 relaxed, in a supercell of 12 atoms at one k-point, with a basis made from PBEsol's orbitals. VASP carried it to the infinite crystal by the random-phase approximation (RPA) on Hartree–Fock orbitals.", "The error is judged from tests against measurements, the walk's noise and the supercell's shape. Much of it cancels between two forms of one formula, whose corrections have differed by about 0.02 eV per atom in our runs. The walk had 371 orbitals, and was carried to a complete basis by walking with more for each electron in a cell of 4 atoms. The last part of that way is by a rule that we fitted on smaller crystals and free atoms. It adds 0.54 eV per atom to the crystal's energy, which the free atoms' calculated part largely cancels."], "caution": "Some of these results are doubtful; see the notes after them.", "structure": {"cell": {"a": 4.019, "c": 25.252}, "sites": [["In", "3a", 0, 0, 0], ["In", "3a", 0, 0, 0.1103], ["Se", "3a", 0, 0, 0.2832], ["Se", "3a", 0, 0, 0.4938]], "relaxed_in": "r²SCAN+rVV10", "starting_structure": "a calculated one from the Materials Project"}, "values": {"cohesive_energy_by_AFQMC_in_eV_per_atom": 3.26, "correction_by_AFQMC_to_the_cohesive_energy_in_eV_per_atom": -0.07, "share_of_the_cohesive_energy_that_comes_from_correlation_in_%": 44}, "notes_on_the_results": {"notes": ["Cohesive energy by AFQMC: 3.26 ± 0.14 eV per atom, from free atoms that are calculated in the same way, without zero-point motion.", "r²SCAN+rVV10 itself gives 3.33 eV per atom, so the correction by AFQMC is −0.07 ± 0.14.", "That correction is no more than its error, so it doesn't settle whether the two methods disagree.", "On the same structure, Hartree–Fock gives 1.81 eV per atom, and with the RPA's correlation on its orbitals it gives 2.88. The walk adds 0.38 to that, since the RPA overstates the free atoms' correlation more than the crystal's. So correlation gives 44 ± 2% of the cohesive energy.", "All of these leave out spin–orbit coupling, which lowers a free atom of In or Se. That would make a measured cohesive energy lower by up to 0.16 eV per atom, which the error doesn't include."], "on_the_method": {"uncertainty_of_the_calculation": {"cohesive energy": "0.14 eV per atom"}}}, "run_times": {"this_calculation": ["Our DFT code, PBEsol ground state (4 atoms, 32 k-points): 2 s on 4 vCPUs (AMD EPYC).", "Our DFT code, free-projection AFQMC energy with its PBEsol orbitals, 2 runs (1 k-point): 5.3 min (4 atoms, 38 correlated electrons, 228 orbitals, statistical error of 1.3 meV per atom) and 44 min (12 atoms, 114 correlated electrons, 371 orbitals, statistical error of 0.8 meV per atom) on 32 vCPUs (AMD EPYC).", "Our DFT code, free-projection AFQMC energy with its PBEsol orbitals (4 atoms, 1 k-point, 38 correlated electrons, 124 orbitals, statistical error of 1.4 meV per atom): 3.9 min on 16 vCPUs (Intel Xeon)."]}}